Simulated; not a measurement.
{"formula": "ScHf3Zr3N8", "space_group": "R-3m", "property": "electric field gradients and quadrupole couplings", "method": {"name": "r²SCAN", "program": "dft", "known_error": "In our tests on 74 crystals, 83 quadrupole couplings of various elements lay typically 10% from the measured ones, and within 25% four times in five, though small ones can be far off."}, "notes": ["The gradients are for atoms at rest. Vzz is the tensor's principal value of largest size. A coupling is the size of eQVzz/h, for the isotope's tabulated quadrupole moment Q (Stone, IAEA, INDC(NDS)-0833, 2021). A site's number counts its element's sites in the structure's order.", "Spin–orbit coupling is left out, which can move the gradients at and beside Hf. In our tests it moved some heavy elements' by next to nothing, and Bi's in Bi₂Se₃ by over half."], "caution": "Some of these results are doubtful; see the notes after them.", "values": {"sites": {"Sc": {"Vzz_1e21_V_per_m2": 0.32, "asymmetry": 0.0, "Vzz_axis": "along c", "isotope": "45Sc", "quadrupole_coupling_size_MHz": 1.68, "highest_NQR_line_MHz": 0.359}, "Hf": {"Vzz_1e21_V_per_m2": -6.05, "asymmetry": 0.9, "isotope": "177Hf", "quadrupole_coupling_size_MHz": 493, "highest_NQR_line_MHz": 96.4}, "Zr": {"Vzz_1e21_V_per_m2": -2.55, "asymmetry": 0.78, "isotope": "91Zr", "quadrupole_coupling_size_MHz": 10.9, "highest_NQR_line_MHz": 2.98}, "N1": {"Vzz_1e21_V_per_m2": 0.03}, "N2": {"Vzz_1e21_V_per_m2": -1.09, "asymmetry": 0.02, "isotope": "14N", "quadrupole_coupling_size_MHz": 0.538, "highest_NQR_line_MHz": 0.406}}}, "structure": {"cell": {"a": 6.373, "c": 15.675}, "sites": [["Sc", "3a", 0, 0, 0], ["Hf", "9e", 0.5, 0, 0], ["Zr", "9d", 0.5, 0, 0.5], ["N", "6c", 0, 0, 0.2521], ["N", "18h", 0.1623, 0.8377, 0.0793]], "relaxed_in": "r²SCAN", "starting_structure": "a calculated one from the Alexandria database"}, "ground_state": {"method": "r²SCAN", "program": "dft", "energy_above_hull_meV_per_atom": 41, "magnetic_order": "none"}, "notes_on_the_results": {"notes": ["At Hf, Zr, N1 and N2, a coarser mesh of k-points may change the gradient by up to a quarter, or by 0.04 × 10²¹ V/m² where it is small.", "At N1 the asymmetry comes out as 0.00, and 14N's coupling and highest NQR line as 0.013 and 0.01 MHz. Only Vzz is given as a value, and it shows only that the gradient is near zero, since in a metal so small a one may be mostly the k-mesh's noise.", "Where the asymmetry is near 1, Vzz's sign and axis say little."]}, "run_times": {"this_property": ["r²SCAN single point with electric field gradients (15 atoms, 1,024 k-points): 12 s on 16 vCPUs (AMD EPYC).", "r²SCAN single point with electric field gradients (15 atoms, 8×8×8 k-mesh): 24 s on 4 vCPUs (AMD EPYC).", "Together these used 4.8 vCPU-minutes."]}}